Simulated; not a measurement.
{"formula": "Li2Ti3O7", "space_group": "P2_1/m", "property": "dielectric response", "method": {"name": "r²SCAN perturbation theory, at 0 K", "program": "dft", "known_error": "In our tests against measurements, in r²SCAN, electronic permittivities under 5, in transition metals' compounds, were typically 10% off (4 crystals), and static ones from 20 to 40 were 16% off (20, mostly measured at room temperature)."}, "notes": ["The indices and the reflectance, at normal incidence, hold well below the gap and above the vibrations, and the polarisability is by Clausius and Mossotti's relation. A single permittivity is a mean over directions, and the single index and the reflectance follow from the mean electronic permittivity. The principal indices are listed lowest first, and the birefringence is their spread.", "Tensors have x along a and y in the plane of a and b, and a Born tensor is that of the atom at its site's listed position, with a row for each direction of the field. An element's sites are numbered in the structure's order.", "The listed frequencies are harmonic, at Γ and transverse, with each degenerate set given once. Stability away from Γ wasn't calculated.", "The remaining notes are on the crystal's structure and ground state.", "In a wide-gap oxide of Ti, V, Nb, Ta, Mo or W, the gap in r²SCAN is typically 0 to 15% below the measured edge of absorption, by our tests."], "caution": "Some of these results are doubtful; see the notes after them.", "structure": {"cell": {"a": 7.535, "b": 3.727, "c": 9.363, "beta": 97.35}, "sites": [["Li", "2e", 0.0741, 0.25, 0.0939], ["Li", "2e", 0.9004, 0.25, 0.6751], ["Ti", "2e", 0.2345, 0.25, 0.8416], ["Ti", "2e", 0.3348, 0.25, 0.5322], ["Ti", "2e", 0.4473, 0.25, 0.2211], ["O", "2e", 0.0093, 0.25, 0.8756], ["O", "2e", 0.1465, 0.25, 0.6291], ["O", "2e", 0.2432, 0.25, 0.3366], ["O", "2e", 0.3207, 0.25, 0.051], ["O", "2e", 0.4929, 0.25, 0.7425], ["O", "2e", 0.5944, 0.25, 0.4513], ["O", "2e", 0.6957, 0.25, 0.1641]], "relaxed_in": "r²SCAN", "starting_structure": "a calculated one from the Materials Project"}, "values": {"static_permittivity": 21.9, "electronic_permittivity": 4.56, "ionic_permittivity": 17.3, "refractive_index": 2.14, "principal_refractive_indices": [1.972, 2.189, 2.237], "birefringence": 0.264, "reflectance_below_the_gap": 0.131, "electronic_polarisability_Å3_per_formula_unit": 16.9, "static_permittivity_tensor": [[11.1, 0, -3.2], [0, 21.8, 0], [-3.2, 0, 32.8]], "electronic_permittivity_tensor": [[3.94, 0, -0.23], [0, 4.79, 0], [-0.23, 0, 4.95]], "born_charges_e": [{"site": "Li1", "mean": 1.16, "tensor": [[1.37, 0, -0.33], [0, 0.98, 0], [0.15, 0, 1.13]]}, {"site": "Li2", "mean": 1.18, "tensor": [[1.61, 0, 0.41], [0, 1.0, 0], [0.14, 0, 0.93]]}, {"site": "Ti1", "mean": 5.31, "tensor": [[4.12, 0, -0.71], [0, 5.67, 0], [0.29, 0, 6.13]]}, {"site": "Ti2", "mean": 4.77, "tensor": [[3.29, 0, -0.68], [0, 5.46, 0], [-1.17, 0, 5.55]]}, {"site": "Ti3", "mean": 4.98, "tensor": [[3.94, 0, 0.11], [0, 5.47, 0], [-0.49, 0, 5.52]]}, {"site": "O1", "mean": -2.1, "tensor": [[-3.43, 0, 0.56], [0, -1.2, 0], [0.06, 0, -1.68]]}, {"site": "O2", "mean": -2.3, "tensor": [[-2.4, 0, 0.88], [0, -1.07, 0], [1.1, 0, -3.44]]}, {"site": "O3", "mean": -2.44, "tensor": [[-2.09, 0, 0.21], [0, -1.35, 0], [0.65, 0, -3.88]]}, {"site": "O4", "mean": -2.56, "tensor": [[-1.49, 0, -0.9], [0, -1.03, 0], [-1.42, 0, -5.17]]}, {"site": "O5", "mean": -2.65, "tensor": [[-1.5, 0, 0.06], [0, -4.55, 0], [-0.01, 0, -1.91]]}, {"site": "O6", "mean": -2.66, "tensor": [[-1.5, 0, 0.03], [0, -4.61, 0], [0.25, 0, -1.86]]}, {"site": "O7", "mean": -2.67, "tensor": [[-1.91, 0, 0.38], [0, -4.76, 0], [0.44, 0, -1.33]]}], "infrared_active_frequencies_cm-1": [145, 147, 181, 206, 214, 222, 241, 254, 270, 282, 284, 306, 308, 311, 329, 342, 347, 380, 420, 421, 429, 450, 459, 465, 490, 515, 539, 600, 636, 649, 745, 766, 908], "permittivity_that_each_adds": [0.69, 0.18, 0.21, 0.54, 0.05, 4.03, 0.06, 0.54, 0.22, 1.65, 1.72, 0.29, 0.09, 0.19, 0.52, 0.24, 0.18, 0.81, 0.29, 0.58, 0.07, 0.27, 2.82, 0.03, 0.06, 0.01, 0.21, 0.05, 0.0, 0.32, 0.06, 0.26, 0.08], "other_optical_frequencies_cm-1": [116, 128, 154, 182, 194, 196, 222, 226, 241, 247, 273, 277, 283, 289, 299, 324, 336, 352, 365, 379, 385, 421, 429, 435, 447, 455, 477, 496, 529, 576, 592, 661, 665, 765, 806, 871], "highest_polar_longitudinal_frequency_cm-1": 968}, "ground_state": {"method": "r²SCAN", "program": "dft", "energy_above_hull_meV_per_atom": 20, "magnetic_order": "none"}, "notes_on_the_results": {"notes": ["The k-mesh may be coarse for the vibrations. It wasn't refined further, since a small error in their forces would change the static permittivity by under 4%.", "Of the 17.3 that the ions add to the mean permittivity, 4.03 comes from the vibration at 222 cm⁻¹ (kinetic energy 51% O, 37% Ti and 12% Li), 2.82 from that at 459 cm⁻¹ (85% O and 15% Ti) and 1.72 from that at 284 cm⁻¹ (64% O, 19% Ti and 17% Li). The lowest vibration that adds 0.1 or more is at 145 cm⁻¹ (42% Ti, 40% O and 19% Li), and adds 0.69. The polar vibrations' mean frequency, weighted by what each adds and taken over inverse squares, is 269 cm⁻¹.", "The lowest optical vibration's kinetic energy is 69% Ti and 28% O, and the highest one's 82% O and 17% Ti.", "The structure's symmetry forbids piezoelectricity.", "The remaining notes are on the crystal's structure and ground state.", "Learned potentials relaxed some other structures of this formula and put them higher, and DFT didn't calculate them, so one may still be lower."]}, "run_times": {"this_property": ["r²SCAN DFPT Γ-point phonons, permittivity and Born charges with their ground state (24 atoms, 36 k-points, further k-points of its own for the field's response): 79 s on 16 vCPUs (Intel Xeon)."]}}